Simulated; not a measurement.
{"formula": "MnVF5", "space_group": "Immm", "property": "Bader charges", "method": {"name": "r²SCAN+U (U = 1.7 eV on Mn and 1 eV on V), with Bader's analysis of the density", "program": "our DFT code", "known_error": "In our tests on over 100 crystals, our DFT code's and VASP's mean charges of an element differed by 0.01 e in the median, and by about 0.3 e at most, in perchlorates, where our DFT code's match a calculation with all the electrons."}, "notes": ["A Bader charge is not an oxidation state: in a salt it's usually smaller, and in an alloy it also counts how the atoms share the space.", "Our own script averages the atoms' charges, and gives any maximum of the density on a bond between two like atoms of a non-metal or metalloid to those atoms.", "The remaining notes are on the crystal's structure and ground state.", "In our tests on five chlorides and bromides, the gap in r²SCAN with a U was up to 1.5 eV too narrow. We have tested no fluoride, whose gap may be several eV too narrow.", "r²SCAN+U can choose the wrong magnetic order, or give one to a crystal that really has none."], "caution": "The crystal's structure or ground state is in some doubt; see the notes after the results.", "values": {"mean_charges_e": {"Mn": 1.69, "V": 2.15, "F": -0.77}, "mean_basin_volumes_Å3": {"Mn": 11.1, "V": 7.6, "F": 15.4}}, "structure": {"cell": {"a": 3.835, "b": 6.387, "c": 7.829}, "sites": [["Mn", "2a", 0, 0, 0], ["V", "2c", 0.5, 0.5, 0], ["F", "2d", 0.5, 0, 0.5], ["F", "4h", 0, 0.3038, 0.5], ["F", "4i", 0, 0, 0.2553]], "relaxed_in": "r²SCAN+U (U = 1.7 eV on Mn and 1 eV on V)", "starting_structure": "a calculated one from the Alexandria database"}, "ground_state": {"method": "r²SCAN+U", "program": "our DFT code", "energy_above_hull_meV_per_atom": 38, "magnetic_order": "antiferromagnetic"}, "notes_on_the_results": {"notes": ["The remaining notes are on the crystal's structure and ground state.", "Another structure of this formula, one built by analogy in space group C2/c, lies 32 meV per atom below the crystal."]}, "run_times": {"this_property": ["Our DFT code, r²SCAN+U single point with Bader charges (14 atoms, 288 k-points, spin-polarised): 20 s on 16 vCPUs (AMD EPYC)."]}}